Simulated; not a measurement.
{"formula": "RuIr3O8", "space_group": "Immm", "property": "Raman spectrum", "method": {"name": "harmonic modes at Γ, from force constants by displacements in r²SCAN", "program": "The DFT code, with our own scripts for the modes and their symmetries", "known_error": "In our tests on 8 metals, half of 23 measured Raman lines were met within 2.1%, but three were 13 to 15% off."}, "notes": ["Only a few kinds of bond are examined in naming a mode's motion, so it may also stretch others.", "The lines' areas aren't calculated.", "Scattering by magnons is left out.", "The k-points can move a metal's low modes far: in our tests a denser mesh raised one by half in one metal, and made a large imaginary one real in another.", "The values leave out spin–orbit coupling.", "The remaining notes are on the crystal's structure and ground state.", "Without a U, r²SCAN can turn an insulating oxide or halide with moments into a metal.", "The magnetic orders were compared without spin–orbit coupling, which is strong on Ru, and can change which is lowest.", "r²SCAN can give a metal moments that are too large, or that the real one lacks, and can choose the wrong order."], "caution": "Some of these results are doubtful; see the notes after them.", "values": {"lines_allowed_by_symmetry": 15, "strongest_line_cm-1": null, "strongest_line_percent_of_area": null, "strongest_line_efficiency_1e-9_per_cm_per_sr": null, "total_efficiency_1e-9_per_cm_per_sr": null, "lines": [{"frequency_cm-1": 176, "symmetry": "B2g", "kinetic_energy_and_motion": "Ir 86%"}, {"frequency_cm-1": 180, "symmetry": "B1g", "kinetic_energy_and_motion": "Ir 96%"}, {"frequency_cm-1": 185, "symmetry": "B3g", "kinetic_energy_and_motion": "O 100%"}, {"frequency_cm-1": 281, "symmetry": "Ag", "kinetic_energy_and_motion": "Ir 98%"}, {"frequency_cm-1": 356, "symmetry": "B2g", "kinetic_energy_and_motion": "O 87%"}, {"frequency_cm-1": 363, "symmetry": "B3g", "kinetic_energy_and_motion": "O 100%"}, {"frequency_cm-1": 396, "symmetry": "B3g", "kinetic_energy_and_motion": "O 100%"}, {"frequency_cm-1": 541, "symmetry": "B1g", "kinetic_energy_and_motion": "O 100%; stretches Ru–O and Ir–O"}, {"frequency_cm-1": 566, "symmetry": "B2g", "kinetic_energy_and_motion": "O 100%; stretches Ir–O"}, {"frequency_cm-1": 591, "symmetry": "B2g", "kinetic_energy_and_motion": "O 99%; stretches Ir–O"}, {"frequency_cm-1": 624, "symmetry": "Ag", "kinetic_energy_and_motion": "O 98%; stretches Ru–O and Ir–O"}, {"frequency_cm-1": 651, "symmetry": "B1g", "kinetic_energy_and_motion": "O 96%; stretches Ir–O"}, {"frequency_cm-1": 709, "symmetry": "Ag", "kinetic_energy_and_motion": "O 100%; stretches Ir–O"}, {"frequency_cm-1": 720, "symmetry": "Ag", "kinetic_energy_and_motion": "O 100%; stretches Ir–O"}, {"frequency_cm-1": 759, "symmetry": "Ag", "kinetic_energy_and_motion": "O 100%; stretches Ir–O"}], "optical_modes_by_where_symmetry_allows_them": {"Raman": "5Ag + 3B1g + 4B2g + 3B3g", "infrared": "5B1u + 6B2u + 6B3u", "neither Raman nor infrared": "Au"}}, "structure": {"cell": {"a": 6.301, "b": 6.342, "c": 6.346}, "sites": [["Ru", "2a", 0, 0, 0], ["Ir", "2b", 0, 0.5, 0.5], ["Ir", "4f", 0.2509, 0.5, 0], ["O", "4i", 0, 0, 0.3077], ["O", "4j", 0.5, 0, 0.3081], ["O", "8n", 0.2493, 0.1918, 0]], "relaxed_in": "r²SCAN", "starting_structure": "an ordered model of a disordered alloy, made by putting other elements into a structure from the Materials Project or the Crystallography Open Database and relaxing it with the learned potential PET-OMat"}, "ground_state": {"method": "r²SCAN", "program": "dft", "energy_above_hull_meV_per_atom": 0, "magnetic_order": "ferromagnetic"}, "notes_on_the_results": {"notes": ["In r²SCAN the crystal has no gap, so any laser would be in resonance.", "A separate calculation of its harmonic spectrum, by frozen waves, found no imaginary mode at its own wavevectors."]}, "run_times": {"this_property": ["r²SCAN finite-difference Γ-point phonons with their ground state (12 atoms, 9×9×9 k-mesh, spin-polarised): 15 min on 16 vCPUs (AMD EPYC)."]}}